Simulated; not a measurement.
{"material": "amorphous Fe₆₈B₃₂", "nominal_atomic_percent": {"B": 32.0, "Fe": 68.0}, "how_its_cells_were_made": "The learned potential PET-OMat-S 1.0 cooled 4 melts of about 100 atoms (starting temperature 2300 to 2600 K) at 63 to 70 K/ps, with its pressure corrected to DFT's, to 45% of their starting temperature, and then to 300 K in a few ps. VASP, in r²SCAN at one k-point, with collinear spin from a ferromagnetic start, then relaxed each glass's atoms and volume at 0 K. So fast a quench leaves more disorder than a real glass has, and the composition may really crystallise or unmix.", "cell": "Number 1 of 4. One cell's values scatter about the glass's.", "atoms_in_the_cell": {"B": 32, "Fe": 68}, "structure": {"method": "A learned potential's quench, relaxed in r²SCAN by VASP.", "cubic_cell_side_angstrom": 9.89, "positions_angstrom": {"B": [[1.91, 9.66, 0.85], [7.34, 8.16, 1.91], [0.34, 0.54, 7.41], [1.85, 4.22, 7.44], [2.96, 4.16, 3.63], [8.69, 6.49, 9.35], [6.9, 0.21, 5.04], [4.92, 6.56, 5.74], [2.86, 1.55, 5.31], [5.08, 0.85, 2.76], [4.57, 5.28, 8.64], [1.81, 0.38, 2.54], [7.57, 4.22, 7.37], [7.42, 3.74, 0.76], [2.36, 6.58, 1.14], [0.36, 2.32, 4.92], [3.61, 6.93, 8.38], [3.6, 9.51, 0.13], [0.25, 9.8, 1.8], [1.48, 6.82, 6.16], [0.45, 1.66, 8.8], [5.16, 2.28, 7.15], [8.69, 5.12, 3.42], [1.38, 5.02, 6.03], [2.94, 2.7, 0.04], [0.04, 7.7, 8.99], [6.12, 3.41, 4.45], [6.0, 7.02, 4.43], [6.69, 8.51, 7.7], [2.02, 8.18, 5.11], [2.41, 6.98, 2.78], [7.96, 2.55, 2.13]], "Fe": [[3.79, 5.52, 2.25], [9.69, 1.56, 3.04], [1.42, 2.19, 6.81], [6.69, 4.36, 2.63], [5.03, 1.46, 5.0], [2.33, 0.83, 8.87], [4.52, 6.92, 0.27], [3.44, 8.48, 1.92], [4.76, 5.03, 4.42], [0.02, 9.72, 9.55], [3.28, 8.02, 6.65], [5.5, 4.43, 6.84], [8.79, 0.96, 5.62], [6.54, 5.37, 9.4], [3.68, 0.73, 6.9], [8.61, 9.33, 3.62], [9.34, 7.95, 1.22], [0.56, 5.85, 0.36], [4.76, 8.91, 8.46], [6.16, 1.96, 1.2], [7.13, 0.34, 9.2], [7.98, 6.36, 7.4], [9.45, 3.85, 6.56], [5.25, 8.82, 5.81], [7.97, 0.23, 1.54], [1.13, 8.55, 7.35], [5.55, 6.83, 7.6], [7.45, 8.14, 5.7], [4.55, 2.96, 2.99], [9.53, 3.95, 1.74], [9.51, 5.83, 5.26], [1.2, 0.31, 5.28], [3.12, 3.53, 5.61], [6.56, 2.9, 8.75], [1.07, 3.49, 9.13], [8.05, 5.9, 1.41], [4.0, 7.55, 4.06], [2.34, 5.99, 4.49], [1.14, 1.78, 1.0], [7.04, 7.81, 9.69], [0.56, 5.98, 7.84], [6.88, 1.63, 3.54], [3.38, 9.87, 4.04], [6.41, 0.61, 7.04], [6.03, 9.03, 3.45], [4.7, 1.37, 9.16], [2.17, 3.87, 1.66], [9.78, 8.12, 5.4], [7.94, 7.02, 3.6], [7.17, 5.24, 5.21], [1.13, 8.49, 3.29], [2.13, 7.96, 9.51], [0.83, 4.11, 4.06], [8.68, 9.05, 7.62], [5.81, 6.8, 2.26], [4.72, 3.9, 0.53], [7.02, 2.68, 6.1], [3.5, 1.25, 1.47], [8.72, 4.4, 9.09], [0.49, 6.2, 2.71], [8.45, 3.27, 4.19], [8.73, 2.14, 0.28], [2.19, 2.19, 3.54], [3.65, 3.32, 8.08], [3.31, 5.62, 6.87], [2.7, 5.25, 9.44], [8.61, 1.93, 7.81], [5.54, 9.33, 1.07]]}}, "density": {"method": "The volume that VASP's r²SCAN gave after the learned potential's quench.", "known_error": "Against 31 measured amorphous metals it was 3% high on average, and its root-mean-square error in a change was 9%.", "g_per_cm3": 7.11}}